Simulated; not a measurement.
{"formula": "Ba2Zn6Sn3", "space_group": "P-62m", "property": "Mössbauer parameters", "of": {"nucleus": "119Sn"}, "method": {"name": "r²SCAN", "program": "dft", "known_error": "In our tests its isomer shifts missed 27 measured ones by 0.12 mm/s on average, and its splittings were typically a quarter off, and too large for tin(II)."}, "notes": ["The parameters are for atoms at rest. Velocities are for the γ ray of 23.87 keV. The splitting has the sign of eQVzz, for the excited level's tabulated quadrupole moment Q of −132 mb (Stone, IAEA, INDC(NDS)-0833, 2021).", "The isomer shift is against CaSnO₃ or SnO₂, from the density at the nucleus by a straight line that is fitted to the measured shifts of 27 sites. How well it ranks similar crystals hasn't been tested.", "Spin–orbit coupling is left out, which can move the gradients at and beside Sn. In our tests it moved some heavy elements' by next to nothing, and Bi's in Bi₂Se₃ by over half."], "structure": {"cell": {"a": 8.236, "c": 4.602}, "sites": [["Ba", "2c", "1/3", "2/3", 0], ["Zn", "3f", 0.1752, 0, 0], ["Zn", "3g", 0.6973, 0, 0.5], ["Sn", "3g", 0.3512, 0, 0.5]], "relaxed_in": "r²SCAN", "starting_structure": "a calculated one from the Alexandria database"}, "values": {"sites": {"Sn": {"isomer_shift_mm_per_s": 1.84, "quadrupole_splitting_mm_per_s": 0.48, "Vzz_1e21_V_per_m2": -5.52, "asymmetry": 0.51, "Vzz_axis": "along c"}}}, "ground_state": {"method": "r²SCAN", "program": "dft", "energy_above_hull_meV_per_atom": 82, "magnetic_order": "none"}, "notes_on_the_results": {"notes": ["By Löwdin's projections, Sn's valence shell holds 1.52 s and 3.70 p electrons, of which the p orbital along the axis of Vzz holds 1.26 electrons, and the two across it 1.22 each on average. These counts move charge from anions to cations, so they compare only between sites with like neighbours, and to about 0.03 electron. In our tests an imbalance of under 0.2 electron followed the gradient poorly. In a few test crystals an s electron was worth about +3.6 mm/s of shift, and a p electron −0.4."]}, "run_times": {"this_property": ["r²SCAN single point with electric field gradients (11 atoms, 896 k-points): 12 s on 16 vCPUs (AMD EPYC).", "r²SCAN single point with electric field gradients (11 atoms, 396 k-points): 40 s on 4 vCPUs (Intel Xeon).", "r²SCAN single point (11 atoms, 396 k-points): 69 s on 4 vCPUs (Intel Xeon).", "Together these used 10 vCPU-minutes."]}}